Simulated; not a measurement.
{"formula": "CaLaAsSe", "space_group": "R3m", "property": "piezoelectric response", "method": {"name": "r²SCAN+rVV10, from the Berry phases and stresses of strained cells, the Born charges and the vibrations at Γ, at 0 K, with the response to a field in r²SCAN", "program": "dft", "known_error": "In our tests of r²SCAN on three crystals like wurtzite, d₃₃ was 2 to 20% from the measured one, and a soft crystal's coefficients, or those whose electrons' and atoms' parts largely cancel, can be much further off."}, "notes": ["The coefficients are the independent ones of one domain, in Voigt's notation, with x along a and y in the plane of a and b. e is for a held strain, and d for a free crystal. Both change sign in the inverted crystal."], "caution": "The crystal's structure or ground state is in some doubt; see the notes after the results.", "structure": {"cell": {"a": 4.316, "c": 20.843}, "sites": [["Ca", "3a", 0, 0, 0], ["La", "3a", 0, 0, 0.4926], ["As", "3a", 0, 0, 0.7477], ["Se", "3a", 0, 0, 0.2493]], "relaxed_in": "r²SCAN+rVV10", "starting_structure": "a calculated one from the Alexandria database"}, "values": {"largest_longitudinal_e_C_per_m2": 0.11, "largest_longitudinal_d_pC_per_N": 1.1, "largest_shear_d_pC_per_N": 2.4, "size_of_hydrostatic_d_pC_per_N": 0.5, "largest_longitudinal_g_mV_m_per_N": 6.8, "largest_thickness_coupling_k2_percent": 0.1, "largest_shear_thickness_coupling_k2_percent": 0.2, "largest_clamped_film_e31f_C_per_m2": 0.11, "largest_harvesting_figure_GPa": 0.08, "e_C_per_m2": {"e15": -0.1, "e22": 0.08, "e31": 0.04, "e33": 0.01}, "d_pC_per_N": {"d15": -1.9, "d22": 0.8, "d31": 0.3, "d33": -0.1}, "elastic_constants_GPa": {"C11": 110, "C12": 31.9, "C13": 37.9, "C33": 91.2, "C44": 43.3, "C14": 10.5}}, "ground_state": {"method": "r²SCAN+rVV10", "program": "dft", "energy_above_hull_meV_per_atom": 67, "magnetic_order": "none"}, "notes_on_the_results": {"notes": ["The longitudinal e is largest in size along (x, y, z) = (0.00, −0.93, 0.38), at −0.11 C/m². Of that, +0.14 comes from the electrons with the atoms held, and −0.25 from the atoms' shifts.", "A plate's most nearly longitudinal thickness vibration has a coupling k² of up to 0.1%, with the plate's normal along (x, y, z) = (0.00, −0.96, 0.30). Along it, the static permittivity with the cell held is 19.3, and the stiffness against stretching is 123 GPa. A shear thickness vibration's k² is up to 0.2%, with the normal along a. Its motion is along (x, y, z) = (0.00, 0.63, 0.78), with an e of 0.13 C/m² in size and a stiffness at zero field of 51.8 GPa. The static permittivity along that normal is 19.6.", "In a film that its substrate holds in the plane, the transverse coefficient e₃₁,f, which is the charge on its faces for a stretch in the plane, is up to 0.11 C/m² in size, with the film's normal along (x, y, z) = (0.00, 0.63, 0.78). With that normal, e₃₁,f is +0.11 C/m² for a stretch along (x, y, z) = (0.00, 0.78, −0.63), against −0.01 for one across that. Of the +0.11, −0.09 comes from the electrons with the atoms held, and +0.20 from the atoms' shifts. The harvesting figure e₃₁,f²/ε is up to 0.08 GPa, with the normal along (x, y, z) = (0.00, 0.62, 0.79), where the film's relative permittivity is 17.2.", "In size, the largest longitudinal d is 1.1 pC/N, along (x, y, z) = (0.00, −0.92, 0.40). The largest voltage coefficient g of a plate with electrodes on its faces, which is d over the free crystal's permittivity, both along its normal, is 6.8 mV m/N, along (x, y, z) = (0.00, −0.90, 0.44). The largest shear coefficient of any cut is 2.4 pC/N in size, with the field along a, and the shear in a plane that contains the field. The hydrostatic coefficient, which is the polarisation that an equal pressure on all sides gives, is 0.5 pC/N in size. For a field along the polar axis, in whichever sense gives the larger result, the least of the three principal strain coefficients is −0.1 pC/N. That is no further from zero than its error of 0.8 pC/N, so its sign isn't settled.", "The remaining notes are on the crystal's structure and ground state.", "At its size, the gap in r²SCAN+rVV10 is typically 20 to 40% too narrow, by our tests, and can be under half the real one."]}, "run_times": {"this_property": ["r²SCAN+rVV10 finite-difference Γ-point phonons with their ground state (4 atoms, 196 k-points): 14 s on 16 vCPUs (AMD EPYC).", "r²SCAN DFPT permittivity and Born charges with their ground state (4 atoms, 196 k-points, further k-points of its own for the field's response): 36 s on 4 vCPUs (AMD EPYC).", "r²SCAN+rVV10 single point with Berry-phase polarisation, 5 runs (4 atoms, 8×8×8 k-mesh): 13 to 25 s each on 4 vCPUs (AMD EPYC), summing to 1.9 min.", "Together these used 14 vCPU-minutes."]}}